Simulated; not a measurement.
{"formula": "V2MnRu", "space_group": "P4/mmm", "property": "surface energy and work function", "of": {"face": "(1 0 0)", "terminations": ["2 V, with MnRu at 1.49 Å beneath it as cut", "MnRu, with 2 V at 1.49 Å beneath it as cut"]}, "method": {"name": "r²SCAN on a slab", "program": "dft", "known_error": "In our r²SCAN tests on four faces of Fe and Ni, work functions were 0.25 to 1.0 eV too low, and Fe's mean surface energy matched measurement; other magnets' are untested."}, "notes": ["The slab was started in the crystal's magnetic order, and no other was tried at the face.", "The surface stress is rough: in our test on one face of a metal, it went from 0.8 to 1.9 N/m with the mesh and the thickness.", "The moments are sizes, for each element's outermost atoms, however deep those lie. Each is within a sphere whose radius is about 0.4 of its atom's shortest bond, so a change in that bond at the face changes the value by that alone.", "The slab's two sides differ, so its energy and stress are their means, and any pair of numbers is in the order of the terminations.", "The slab is bare and stoichiometric. A learned potential (PET-OMat) chose its cut and starting positions, from which r²SCAN relaxed it, with its middle held. A reconstruction may have been missed, and no other thickness was tried.", "The remaining notes are on the crystal's structure and ground state.", "r²SCAN can give a metal moments that are too large, or that the real one lacks, and can choose the wrong order."], "caution": "The crystal's structure or ground state is in some doubt; see the notes after the results.", "structure": {"cell": {"a": 2.985, "c": 5.984}, "sites": [["V", "2g", 0, 0, 0.2459], ["Mn", "1c", 0.5, 0.5, 0], ["Ru", "1d", 0.5, 0.5, 0.5]], "relaxed_in": "r²SCAN", "starting_structure": "a calculated one from the Open Quantum Materials Database", "slab": {"atoms": 16, "thickness_A": 11.9, "surface_cell": {"a": 2.98, "b": 5.98, "gamma": 90.0}}}, "values": {"mean_surface_energy_J_per_m2": 2.53, "work_function_eV": [3.55, 3.97], "mean_tensile_surface_stress_averaged_over_directions_N_per_m": 2.0, "outer_atoms_move_out_from_slab_middle_A": [{"V": -0.04}, {"Mn": 0.07, "Ru": -0.18}], "moment_within_spheres_of_topmost_atoms_μB": [{"V": 2.19, "Mn": 2.65, "Ru": 0.58}, {"V": 1.35, "Mn": 3.79, "Ru": 0.56}], "their_moment_within_spheres_in_the_crystal_μB": [{"V": 1.47, "Mn": 2.75, "Ru": 0.45}, {"V": 1.47, "Mn": 2.75, "Ru": 0.45}]}, "ground_state": {"method": "r²SCAN", "program": "dft", "energy_above_hull_meV_per_atom": 34, "magnetic_order": "ferrimagnetic"}, "notes_on_the_results": {"notes": ["The cut breaks 22.4 V–Mn (2.57 Å), 22.4 V–Ru (2.60 Å), 11.2 V–V (2.98 Å), 5.6 Mn–Mn (2.98 Å) and 5.6 Ru–Ru (2.98 Å) bonds per nm², for the two new faces together.", "Another cut of this face gives 2.68 J/m².", "The remaining notes are on the crystal's structure and ground state.", "Learned potentials relaxed some other structures of this formula and put them higher, and DFT didn't calculate them, so one may still be lower."]}, "run_times": {"this_property": ["The learned potential PET-OMat, first guess at the structure, which DFT may not use (4 atoms): 7 s on 4 vCPUs (AMD EPYC).", "The learned potential PET-OMat, screening and relaxations of candidate slabs, 3 runs (at most 96 atoms): from 29 s (1 face) to 91 s (14 faces) on 16 vCPUs, summing to 2.5 min.", "r²SCAN relaxation in a fixed cell, 5 runs (spin-polarised, cell with vacuum): from 39 s (20 atoms, 65 k-points, 6 steps) to 2.8 min (32 atoms, 52 k-points, 7 steps) on 16 vCPUs, summing to 7.2 min.", "r²SCAN single point, 7 runs (spin-polarised): from 20 s (8 atoms, 1,859 k-points) to 80 s (32 atoms, 95 k-points, cell with vacuum) on 16 vCPUs, summing to 5.0 min.", "r²SCAN single point, 3 runs (4 atoms, spin-polarised): from 30 s (3,971 k-points) to 88 s (4,123 k-points) on 4 vCPUs (Intel Xeon), summing to 3.0 min.", "Together these used 4.1 vCPU-hours.", "These runs were for 5 cuts of its faces together."]}}